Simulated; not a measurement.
{"formula": "C18H16Cl2N2O2", "space_group": "P-1", "property": "relaxed structure and formation energy", "method": {"name": "r²SCAN+rVV10", "program": "dft", "known_error": "On molecular and organic crystals with hydrogen in our tests, none with a Hubbard U, it put 14 formation energies 0.1 eV per atom below their measured enthalpies, and made volumes 5% too small, on average. Its competing phases and elements may have used any of our builds. Put on one zero, their energies agreed within 0.13 meV per atom in nine of ten, but about one magnetic run in fifty ended in another state."}, "notes": ["The hull is built from a list of measured and predicted phases of these elements, in the same method. Most of those were relaxed by a learned potential and then loosely by DFT, which in a few left the potential's cell as it was.", "The formation energy leaves out zero-point energy, which matters with so much hydrogen, and in our tests those of compounds rich in N–H bonds lay 0.06 to 0.19 eV per atom below their measured enthalpies.", "The cohesive energy is relative to free atoms, and not to free molecules.", "An organic compound can lie far above the hull and still keep, since its bonds change only over high barriers.", "The groups are judged by their atoms' distances, and leave out bonds to metals.", "A label such as C1 counts that element's sites, in the structure's order.", "The formation energy is relative to graphite, H₂ molecules, O₂ molecules, N₂ molecules and Cl₂ molecules.", "Our list of phases has no other structure of this formula, so none was compared.", "In a crystal of molecules, the gap in r²SCAN+rVV10 was typically 35 to 45% narrower than by G₀W₀ in our tests."], "values": {"formation_energy_eV_per_atom": -0.163, "energy_above_hull_meV_per_atom": 241, "cohesive_energy_eV_per_atom": 5.01, "band_gap_eV": 4.04, "gap_is_direct": false, "least_direct_gap_eV": 4.12, "density_g_per_cm3": 1.53, "volume_Å3_per_atom": 9.87, "magnetic_order": "none", "covalent_groups_of_non_metals_per_formula_unit": {"C18H16Cl2N2O2": 1}, "dimensions_of_bonding": 0, "is_polar": false, "nearest_neighbours_Å": {"H–N": 1.01, "C–H": 1.08, "C–O": 1.24, "C–C": 1.39, "C–Cl": 1.74}, "neighbours": {"C1, C6, C8 and C9": "1 H at 1.09 Å and 3 C at 1.50 to 1.59 Å", "C2, C3, C7, C13, C14, C15, C16 and C18": "1 H at 1.08 to 1.09 Å and 2 C at 1.39 to 1.40 Å (C–C–C 119 to 122°)", "C4 and C5": "1 O at 1.24 Å, 1 N at 1.33 Å (O–C–N 122 to 123°) and 1 C at 1.50 to 1.51 Å", "C10 and C11": "3 C at 1.39 to 1.50 Å", "C12 and C17": "2 C at 1.39 Å (121° apart) and 1 Cl at 1.74 Å", "H1, H2, H3, H4, H5, H7, H9, H10, H11, H13, H15 and H16": "1 C at 1.08 to 1.09 Å", "H6 and H8": "1 N at 1.02 to 1.03 Å, facing 1 O at 1.80 to 1.90 Å (N–H···O 174 to 178°)", "H12 and H14": "1 N at 1.01 Å, facing 1 O at 2.03 to 2.20 Å (N–H···O 150 to 158°)", "O1 and O2": "1 C at 1.24 Å", "N1 and N2": "2 H at 1.01 to 1.03 Å (118 to 119° apart) and 1 C at 1.33 Å", "Cl1 and Cl2": "1 C at 1.74 Å"}, "lowest_mixture_of_other_formulas": [{"formula": "C", "share_of_atoms": 0.425}, {"formula": "NH4Cl", "space_group": "P-43m", "share_of_atoms": 0.3, "formation_energy_eV_per_atom": -0.706, "structure_is_from": "the Materials Project"}, {"formula": "H2O", "space_group": "R-3", "share_of_atoms": 0.15, "formation_energy_eV_per_atom": -1.067, "structure_is_from": "the Materials Project"}, {"formula": "CH4", "space_group": "I-43m", "share_of_atoms": 0.125, "formation_energy_eV_per_atom": -0.258, "structure_is_from": "the Materials Project"}], "energy_above_that_mixture_meV_per_atom": 241}, "structure": {"cell": {"a": 5.179, "b": 8.611, "c": 17.731, "alpha": 91.66, "beta": 89.84, "gamma": 92.64}, "sites": [["C", "2i", -0.0069, 0.0059, 0.4388], ["C", "2i", -0.0023, 0.2257, 0.2337], ["C", "2i", 0.0293, 0.8747, 0.829], ["C", "2i", 0.0337, 0.2657, 0.9734], ["C", "2i", 0.0695, 0.7331, 0.4946], ["C", "2i", 0.0926, 0.0957, 0.9672], ["C", "2i", 0.1077, 0.1992, 0.6627], ["C", "2i", 0.1371, 0.9043, 0.4951], ["C", "2i", 0.1423, 0.0183, 0.0457], ["C", "2i", 0.1587, 0.1232, 0.1147], ["C", "2i", 0.1749, 0.0649, 0.6228], ["C", "2i", 0.2157, 0.3246, 0.2403], ["C", "2i", 0.2531, 0.2576, 0.7236], ["C", "2i", 0.3754, 0.2256, 0.1226], ["C", "2i", 0.3918, 0.9889, 0.6461], ["C", "2i", 0.4049, 0.3266, 0.1846], ["C", "2i", 0.4679, 0.1794, 0.7452], ["C", "2i", 0.461, 0.9552, 0.2927], ["H", "2i", 0.0618, 0.7402, 0.353], ["H", "2i", 0.1485, 0.7746, 0.7226], ["H", "2i", 0.1379, 0.0849, 0.4133], ["H", "2i", 0.1996, 0.9524, 0.8322], ["H", "2i", 0.1981, 0.3618, 0.754], ["H", "2i", 0.2124, 0.4824, 0.9754], ["H", "2i", 0.2537, 0.0804, 0.9283], ["H", "2i", 0.2293, 0.5204, 0.491], ["H", "2i", 0.319, 0.954, 0.0408], ["H", "2i", 0.3461, 0.925, 0.4919], ["H", "2i", 0.2945, 0.0153, 0.2743], ["H", "2i", 0.4122, 0.3294, 0.9533], ["H", "2i", 0.4451, 0.8819, 0.6172], ["H", "2i", 0.4512, 0.6811, 0.4862], ["H", "2i", 0.4257, 0.5956, 0.81], ["H", "2i", 0.4743, 0.7736, 0.9202], ["O", "2i", 0.1599, 0.3144, 0.4994], ["O", "2i", 0.186, 0.6921, 0.0095], ["N", "2i", 0.2323, 0.3669, 0.9626], ["N", "2i", 0.2656, 0.6384, 0.4882], ["Cl", "2i", 0.2572, 0.4423, 0.3211], ["Cl", "2i", 0.35, 0.7502, 0.1778]], "relaxed_in": "r²SCAN+rVV10", "before_relaxation": {"source": "a measured one from the Crystallography Open Database", "space_group": "P-1", "cell": {"a": 5.21, "b": 8.733, "c": 18.578, "alpha": 93.21, "beta": 91.86, "gamma": 93.04}, "sites": [["C", "2i", 0, 0.0013, 0.4409], ["C", "2i", 0.009, 0.212, 0.2294], ["C", "2i", 0.021, 0.8846, 0.8334], ["C", "2i", 0.032, 0.264, 0.9783], ["C", "2i", 0.066, 0.7322, 0.4971], ["C", "2i", 0.091, 0.0947, 0.9706], ["C", "2i", 0.098, 0.2026, 0.6599], ["C", "2i", 0.132, 0.9033, 0.4975], ["C", "2i", 0.143, 0.0191, 0.045], ["C", "2i", 0.16, 0.1207, 0.1132], ["C", "2i", 0.165, 0.0695, 0.6209], ["C", "2i", 0.219, 0.3118, 0.2389], ["C", "2i", 0.236, 0.259, 0.7211], ["C", "2i", 0.369, 0.2265, 0.1239], ["C", "2i", 0.374, 0.998, 0.6458], ["C", "2i", 0.399, 0.3216, 0.1869], ["C", "2i", 0.443, 0.1838, 0.7436], ["C", "2i", 0.48, 0.9489, 0.2927], ["H", "2i", 0.0576, 0.745, 0.3542], ["H", "2i", 0.1126, 0.7951, 0.7336], ["H", "2i", 0.1282, 0.0712, 0.4209], ["H", "2i", 0.1709, 0.9549, 0.8404], ["H", "2i", 0.1929, 0.3505, 0.7485], ["H", "2i", 0.2009, 0.4708, 0.9708], ["H", "2i", 0.2237, 0.0767, 0.9369], ["H", "2i", 0.2329, 0.5328, 0.4901], ["H", "2i", 0.299, 0.9634, 0.0421], ["H", "2i", 0.3222, 0.9264, 0.5003], ["H", "2i", 0.332, 0.0004, 0.2758], ["H", "2i", 0.3907, 0.3266, 0.9543], ["H", "2i", 0.4226, 0.9023, 0.6207], ["H", "2i", 0.436, 0.6858, 0.488], ["H", "2i", 0.4596, 0.6018, 0.8066], ["H", "2i", 0.4968, 0.7672, 0.912], ["O", "2i", 0.161, 0.3142, 0.4996], ["O", "2i", 0.186, 0.697, 0.0077], ["N", "2i", 0.225, 0.3611, 0.9675], ["N", "2i", 0.262, 0.6453, 0.4911], ["Cl", "2i", 0.2596, 0.4257, 0.3186], ["Cl", "2i", 0.3784, 0.7471, 0.1787]]}}, "measured": ["Measured at 298 K: a = 5.210 Å, b = 8.733 Å, c = 18.578 Å, α = 93.21°, β = 91.86° and γ = 93.04° (Hosomi et al., Acta Crystallographica B, 2000; COD 2102111). The relaxed volume is 6.2% smaller. In the measured cell, the relaxed fractional coordinates put every atom but H within 0.16 Å of its measured place, and every H within 0.34 Å. A measured place of H is often rough, above all where it was found with X-rays, which hardly see H and put it too near the atom that it is bonded to."], "notes_on_the_results": {"notes": ["DFT reaches this structure both by itself and after a learned potential has taken the relaxation's first steps. No distortion of lower symmetry was looked for, except any that an order of spins or orbitals brings, so the crystal may be unstable against one.", "Its volume ends 6% smaller than in the measured structure from which it began. The calculation leaves out thermal and zero-point expansion.", "The strongest bonds, judged by their lengths, form separate C₁₈H₁₆O₂N₂Cl₂ groups, and the shortest contact between those is H–O at 1.80 Å. Between atoms other than H it is O–N at 2.83 Å.", "No moments survive from a start with parallel spins.", "The band gap is indirect, from the zone-boundary point k = (0.5, −0.5, 0) to Γ. The least direct gap lies at the zone-boundary point k = (0.5, 0, 0). Here k is in the reciprocal axes of the conventional cell."]}, "run_times": {"relaxation_and_ground_state": ["The learned potential PET-MAD, first guess at the structure, which DFT may not use (80 atoms): 80 s on 4 vCPUs (AMD EPYC).", "r²SCAN+rVV10 single point, 2 runs (80 atoms, 12 k-points, spin-polarised): 12 to 27 s each on 16 vCPUs.", "r²SCAN+rVV10 relaxation, 4 runs (80 atoms): from 12 s (12 k-points, 2 steps) to 51 s (12 k-points, 13 steps) on 16 vCPUs, summing to 2.1 min.", "r²SCAN+rVV10 single point with band energies, 2 runs (80 atoms, 12 k-points): 25 s (bands at 36 k-points) and 36 s (bands at 59 k-points) on 16 vCPUs (Intel Xeon).", "Together these used 65 vCPU-minutes."]}}